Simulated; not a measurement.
{"formula": "KLiSe", "space_group": "P4/nmm", "property": "orbital make-up of the electronic states", "method": {"name": "r²SCAN, with Löwdin's projections of the states", "program": "our DFT code", "known_error": "In our tests on 61 crystals, our DFT code and VASP agreed within 0.05 eV on a centre and 1 point on a share nine times in ten, but another choice of orbitals often changes a share by 10 to 60% of itself, and typically moves a centre by 0.1 eV, or by 0.3 for an early metal's d and 0.7 for a metal's p."}, "notes": ["Our DFT code projects the states on free atoms' orbitals, made orthogonal by Löwdin's method, and our own script averages over energy, so counts and shares are approximate.", "A shell's centre is the mean energy of the middle 80% of its filled states, over all its element's atoms, and its marks are the means around their 10% and 90% points. Its count includes its share of the bonds, so a formally empty shell has one too.", "Energies are from the valence-band top, and states are counted down to −17 eV. A shell may have gaps between its marks, so its centre is a mean and needn't be a level. Weight in a distant band can pull a mark far out, and the centre too.", "The shares of the highest filled and the lowest empty state are means over any states that are degenerate with them. Those within 0.3 eV can differ, since a flatter band nearby can outweigh that state.", "These states are calculated without spin–orbit coupling, which would split Se 4p.", "The remaining notes are on the crystal's structure and ground state.", "The gap in r²SCAN is typically 20 to 30% too narrow, by our tests."], "caution": "Some of these results are doubtful; see the notes after them.", "structure": {"origin_choice": 2, "cell": {"a": 4.498, "c": 7.227}, "sites": [["K", "2c", 0.25, 0.25, 0.3387], ["Li", "2a", 0.75, 0.25, 0], ["Se", "2c", 0.25, 0.25, 0.8076]], "relaxed_in": "r²SCAN", "starting_structure": "a measured one from the Crystallography Open Database"}, "values": {"filled_shells": {"K 3p": {"electrons_per_atom": 6.0, "centre_eV": -13.46, "lower_mark_eV": -13.6, "upper_mark_eV": -13.4}, "Se 4p": {"electrons_per_atom": 5.4, "centre_eV": -0.98, "lower_mark_eV": -1.8, "upper_mark_eV": -0.3}}, "shares_within_0.3_eV_of_the_valence_band_top_percent": {"Se 4p": 97, "the rest": 3}, "shares_within_0.3_eV_of_the_conduction_band_bottom_percent": {"Se 4p": 5, "the rest": 95}, "shares_of_the_highest_filled_state_percent": {"Se 4p": 99, "the rest": 1}, "shares_of_the_lowest_empty_state_percent": {"Se 4p": 1, "the rest": 99}}, "ground_state": {"method": "r²SCAN", "program": "our DFT code", "energy_above_hull_meV_per_atom": 0, "magnetic_order": "none"}, "notes_on_the_results": {"notes": ["The highest energy at which K 3p holds most of the states is −13.32 eV, and the next band begins 2.00 eV above that.", "The rest of the states lies in shells that aren't named, such as most elements' outer s, or in no orbital, as between the atoms. At the conduction-band bottom it is so large that the named shells are a poor description. Most metals' empty p shells aren't projected on, so their neighbours' counts and shares take in part of that weight.", "The remaining notes are on the crystal's structure and ground state.", "Learned potentials relaxed some other structures of this formula and put them higher, and DFT didn't calculate them, so one may still be lower."]}, "run_times": {"this_property": ["Our DFT code, r²SCAN single point with density of states (6 atoms, 144 k-points, 1,352-point k-mesh for the density of states): 21 s on 4 vCPUs (Intel Xeon)."]}}